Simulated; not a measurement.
{"formula": "BaAg3Si2", "space_group": "C2/m", "property": "plasma frequency and Fermi velocity", "method": {"name": "r²SCAN", "program": "The DFT code and BoltzTraP2 26.3.1", "known_error": "In our tests on 28 metals, its plasma frequencies missed the measured ones by 13% in the median and were mostly too high, most of all in the magnets Fe and FeSn, at 1.7 and 2.6 times the measured."}, "notes": ["BoltzTraP2 interpolated the bands from 5330 irreducible k-points. The sums over the Fermi surface are at 300 K, without spin–orbit coupling. The plasma frequency is Drude's, unscreened. All electrons are taken to have one mean free path λ, which isn't calculated. Correlations that make electrons heavier are left out."], "structure": {"cell": {"a": 16.373, "b": 4.378, "c": 7.824, "beta": 113.06}, "sites": [["Ba", "4i", 0.1571, 0, 0.0743], ["Ag", "4i", 0.0354, 0, 0.3537], ["Ag", "4i", 0.3191, 0, 0.5627], ["Ag", "4i", 0.4065, 0, 0.3202], ["Si", "4i", 0.1805, 0, 0.6471], ["Si", "4i", 0.4838, 0, 0.8412]], "relaxed_in": "r²SCAN", "starting_structure": "a calculated one from the Alexandria database"}, "values": {"plasma_frequency_eV": 4.04, "rms_fermi_velocity_1e5_m_per_s": 5.25, "resistivity_times_mean_free_path_1e-16_ohm_m2": 17.2, "lowest_plasma_frequency_eV": 3.06, "highest_plasma_frequency_eV": 5.04, "resistivity_times_mean_free_path_along_best_axis_1e-16_ohm_m2": 11.8, "resistivity_times_mean_free_path_along_worst_axis_1e-16_ohm_m2": 25.9}, "ground_state": {"method": "r²SCAN", "program": "dft", "energy_above_hull_meV_per_atom": 92, "magnetic_order": "none"}, "notes_on_the_results": {"notes": ["The plasma frequency is 5.04 eV along b, 3.77 at 8° from a and 3.06 at 8° from the normal to the ab plane, with a root mean square of 4.04. On their own k-mesh, these sums have 0.49 states per eV and atom at the Fermi level.", "The resistivity times λ is 11.8 × 10⁻¹⁶ Ω m² along b, 19.8 at 5° from a and 25.9 at 5° from the normal to the ab plane, with a harmonic mean of 17.2."]}, "run_times": {"this_property": ["r²SCAN single point with band energies, 14 runs (12 atoms, 200 k-points): from 11 s (bands at 91 k-points) to 49 s (bands at 1,066 k-points) on 16 vCPUs (AMD EPYC), summing to 7.0 min.", "BoltzTraP2, band interpolation and Boltzmann transport, 4 runs (12 atoms, 6 bands): from 3 s (91 irreducible k-points) to 20 s (1,897 irreducible k-points) on 4 vCPUs (AMD EPYC), summing to 31 s.", "BoltzTraP2, band interpolation and Boltzmann transport (12 atoms, 6 bands, 5,330 irreducible k-points): 66 s on 32 vCPUs (Intel Xeon).", "Together these used 2.5 vCPU-hours."]}}